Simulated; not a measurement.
{"formula": "C16H14BN6Tl", "space_group": "P2_1", "property": "effective masses", "method": {"name": "r²SCAN+rVV10 without spin–orbit coupling or phonons, as the bare bands' conductivity masses, averaged over each edge's carriers at 300 K", "program": "The DFT code and BoltzTraP2 26.3.1"}, "notes": ["A carrier's mass is the harmonic mean over directions.", "The distance to the next band is the least at one k-point, among the states within 0.1 eV of the edge.", "A density-of-states mass gives the effective density of states at 300 K, and can lie under the conductivity mass where a band isn't parabolic.", "Spin–orbit coupling on its heavy atoms can change the masses markedly.", "Values are capped at 50 mₑ. A heavier mass is only rough, and the interpolation's noise can make it far too light.", "Coordinates of k are in the reciprocal axes of the conventional cell.", "The remaining notes are on the crystal's structure and ground state.", "The gap in r²SCAN+rVV10 is typically 20 to 30% too narrow, by our tests."], "caution": "Some of these results are doubtful; see the notes after them.", "structure": {"cell": {"a": 10.396, "b": 6.347, "c": 12.059, "beta": 98.89}, "sites": [["Tl", "2a", 0.2369, 0.0019, 0.2557], ["B", "2a", 0.4909, 0.2337, 0.7918], ["C", "2a", 0.0388, 0.2977, 0.9064], ["C", "2a", 0.0506, 0.525, 0.2033], ["C", "2a", 0.0522, 0.8927, 0.8364], ["C", "2a", 0.0763, 0.6755, 0.5745], ["C", "2a", 0.1443, 0.1768, 0.9521], ["C", "2a", 0.143, 0.3529, 0.6432], ["C", "2a", 0.152, 0.9671, 0.9181], ["C", "2a", 0.1648, 0.6751, 0.4996], ["C", "2a", 0.2349, 0.3377, 0.5718], ["C", "2a", 0.2479, 0.5022, 0.4971], ["C", "2a", 0.2574, 0.8317, 0.9688], ["C", "2a", 0.3066, 0.6452, 0.9284], ["C", "2a", 0.3455, 0.4923, 0.4228], ["C", "2a", 0.4053, 0.5851, 0.0128], ["C", "2a", 0.4429, 0.3387, 0.4212], ["C", "2a", 0.4871, 0.9075, 0.6602], ["N", "2a", 0.059, 0.7242, 0.1689], ["N", "2a", 0.0636, 0.5181, 0.6459], ["N", "2a", 0.3229, 0.8794, 0.0708], ["N", "2a", 0.3571, 0.6435, 0.3464], ["N", "2a", 0.4123, 0.7272, 0.0968], ["N", "2a", 0.4598, 0.5899, 0.2969], ["H", "2a", 0.0124, 0.8102, 0.5777], ["H", "2a", 0.0322, 0.4613, 0.9312], ["H", "2a", 0.0532, 0.7331, 0.8043], ["H", "2a", 0.1308, 0.47, 0.265], ["H", "2a", 0.133, 0.2259, 0.7016], ["H", "2a", 0.1686, 0.809, 0.4446], ["H", "2a", 0.2211, 0.2455, 0.0121], ["H", "2a", 0.2775, 0.568, 0.8488], ["H", "2a", 0.2966, 0.1996, 0.5755], ["H", "2a", 0.3868, 0.1655, 0.8082], ["H", "2a", 0.4042, 0.84, 0.6912], ["H", "2a", 0.4606, 0.1992, 0.4722], ["H", "2a", 0.4717, 0.4537, 0.0187], ["H", "2a", 0.4861, 0.4139, 0.7578]], "relaxed_in": "r²SCAN+rVV10", "starting_structure": "a measured one from the Crystallography Open Database"}, "values": {"electron_mass_mₑ": 3.5, "electron_masses_by_direction_mₑ": {"along b": 1.8, "along c": 3.1, "normal to the bc plane": "over 50"}, "electron_density_of_states_mass_mₑ": 6.6, "effective_density_of_conduction_states_at_300_K_per_cm3": 4.3e+20, "conduction_bottom_at": "near k = (0.04, 0.45, 0)", "distance_to_the_next_conduction_band_eV": 0.0, "hole_mass_mₑ": 14, "hole_masses_by_direction_mₑ": {"along b": 6.7, "along c": 25, "normal to the bc plane": 46}, "hole_density_of_states_mass_mₑ": 13, "effective_density_of_valence_states_at_300_K_per_cm3": 1.1e+21, "valence_top_at": "near k = (0.27, 0.35, 0.4)", "distance_to_the_next_valence_band_eV": 0.0}, "ground_state": {"method": "r²SCAN+rVV10", "program": "dft", "energy_above_hull_meV_per_atom": 259, "magnetic_order": "none"}, "notes_on_the_results": {"notes": ["The conduction band comes within 0.02 eV of its bottom at a point near k = (0.32, 0.44, −0.01) too.", "Electrons, whose edge lies at a point near k = (0.04, 0.45, 0): 1.84 mₑ along b, 3.12 along c and 260 normal to the bc plane, with a harmonic mean of 3.46. Their band comes within 0.02 eV of that edge at a point near k = (0.32, 0.44, −0.01). Their density-of-states mass, with all bands and valleys, is 6.64 mₑ. At the edge's own wavevector, the next band lies 0.03 eV higher. Among the states within 0.1 eV of the edge, that vertical distance falls to zero."], "on_the_method": {"known_error": "We have no test on bands as narrow as its electrons' and holes', whose masses depend strongly on the functional, and whose real carriers often hop as small polarons."}}, "run_times": {"this_property": ["r²SCAN+rVV10 single point with band energies, 6 runs (76 atoms, 12 k-points): from 14 s (bands at 2 k-points) to 3.6 min (bands at 320 k-points) on 16 vCPUs (AMD EPYC), summing to 12 min.", "BoltzTraP2, band interpolation and Boltzmann transport (76 atoms, 11 bands, 428 irreducible k-points): 5 s on 4 vCPUs (Intel Xeon).", "Together these used 3.3 vCPU-hours."]}}